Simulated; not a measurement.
{"formula": "Na6Ge2Se7", "space_group": "C2/c", "property": "band gap", "method": {"name": "HSE06, without phonons or spin–orbit coupling, but for the values that name the coupling", "program": "dft", "known_error": "In our tests on 150 semiconductors to which it gave 1 to 4 eV, HSE06 missed the measured gap by 0.3 eV on average, and was up to about 1 eV too narrow in ionic ones."}, "notes": ["In our tests on 16 gaps under 4 eV, HSE06 with the coupling was 0.2 eV narrower than measured on average, and it can be 1 eV narrower in an ionic crystal."], "structure": {"cell": {"a": 9.359, "b": 10.889, "c": 15.703, "beta": 104.58}, "sites": [["Na", "4a", 0, 0, 0], ["Na", "4e", 0, 0.0804, 0.25], ["Na", "8f", 0.1198, 0.3551, 0.575], ["Na", "8f", 0.2256, 0.2218, 0.86], ["Ge", "8f", 0.158, 0.4175, 0.3625], ["Se", "4e", 0, 0.5404, 0.25], ["Se", "8f", 0.0493, 0.238, 0.397], ["Se", "8f", 0.1237, 0.127, 0.6789], ["Se", "8f", 0.196, 0.4328, 0.9744]], "relaxed_in": "r²SCAN+rVV10", "starting_structure": "a measured one from the Crystallography Open Database"}, "values": {"band_gap_eV": 2.68, "gap_type": "direct", "valence_top_at": "Γ", "conduction_bottom_at": "Γ", "least_direct_gap_eV": 2.68, "band_gap_with_spin_orbit_eV": 2.63}, "ground_state": {"method": "r²SCAN+rVV10", "program": "dft", "energy_above_hull_meV_per_atom": 0, "band_gap_eV": 2.16, "magnetic_order": "none"}, "notes_on_the_results": {"notes": ["The gap with spin–orbit coupling is HSE06's, less the 0.05 eV that the coupling takes from the gap in r²SCAN on this structure."]}, "run_times": {"this_property": ["HSE06 single point with band energies (30 atoms, 18 k-points, bands at 4 k-points): 63 s on 32 vCPUs (AMD EPYC).", "r²SCAN single point (30 atoms, 18 k-points): 37 s on 4 vCPUs (Intel Xeon).", "r²SCAN single point (30 atoms, 60 k-points): 19 s on 16 vCPUs (AMD EPYC).", "r²SCAN single point with band energies, 2 runs (30 atoms, 18 k-points): 11 s (bands at 5 k-points) and 36 s (bands at 58 k-points) on 16 vCPUs (AMD EPYC).", "r²SCAN+SOC single point with band energies (30 atoms, 18 k-points, with a search for the band edges over many further k-points): 38 s on 16 vCPUs (AMD EPYC).", "Together these used 64 vCPU-minutes.", "Of these, the runs added for a study of the band edges with spin–orbit coupling (methods run: r²SCAN, r²SCAN+SOC) used 30 vCPU-minutes.", "A calculation may also rest on runs that weren't added for it."]}}